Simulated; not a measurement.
{"formula": "Mn(SCN)2·4H2O", "space_group": "P2_1/c", "property": "effective masses", "method": {"name": "r²SCAN+rVV10 without spin–orbit coupling or phonons, as the bare bands' conductivity masses, averaged over each edge's carriers at 300 K", "program": "The DFT code and BoltzTraP2 26.3.1"}, "notes": ["A carrier's mass is the harmonic mean over directions.", "The distance to the next band is the least at one k-point, among the states within 0.1 eV of the edge.", "The moments are held in their order, which a real crystal may have lost at 300 K. Another order, even of nearly the same energy, can halve or double a heavy mass.", "Values are capped at 50 mₑ. A heavier mass is only rough, and the interpolation's noise can make it far too light.", "Coordinates of k are in the reciprocal axes of the conventional cell.", "The remaining notes are on the crystal's structure and ground state.", "Without a U, the gap in r²SCAN+rVV10 of a compound with moments on an open d shell can be several times too narrow.", "r²SCAN+rVV10 can choose the wrong magnetic order, or give one to a crystal that really has none."], "caution": "Some of these results are doubtful; see the notes after them.", "values": {"electron_mass_mₑ": 6.8, "electron_masses_by_direction_mₑ": {"along b": 4.1, "at 9° from the normal to the bc plane": 6.2, "at 9° from c": 29}, "electron_density_of_states_mass_mₑ": 13, "effective_density_of_conduction_states_at_300_K_per_cm3": 1.2e+21, "conduction_bottom_at": "Γ", "distance_to_the_next_conduction_band_of_its_spin_eV": 0.0, "hole_mass_mₑ": 49, "hole_masses_by_direction_mₑ": {"at 18° from [101]": 38, "at 13° from [10−1]": "over 50", "along b": "over 50"}, "hole_density_of_states_mass_mₑ": 15, "effective_density_of_valence_states_at_300_K_per_cm3": 1.5e+21, "valence_top_at": "zone-boundary point k = (0, 0.5, 0.5)", "distance_to_the_next_valence_band_of_its_spin_eV": 0.55}, "structure": {"cell": {"a": 7.603, "b": 9.267, "c": 6.978, "beta": 110.91}, "sites": [["N", "4e", 0.1919, 0.1691, 0.1124], ["H", "4e", 0.1283, 0.693, 0.8346], ["H", "4e", 0.2031, 0.5383, 0.907], ["H", "4e", 0.2536, 0.564, 0.3152], ["H", "4e", 0.3338, 0.6306, 0.5311], ["Mn", "2a", 0, 0, 0], ["C", "4e", 0.2879, 0.2284, 0.6435], ["O", "4e", 0.0982, 0.5906, 0.809], ["O", "4e", 0.2176, 0.6251, 0.4099], ["S", "4e", 0.4226, 0.0863, 0.6807]], "relaxed_in": "r²SCAN+rVV10", "starting_structure": "a measured one from the Crystallography Open Database"}, "ground_state": {"method": "r²SCAN+rVV10", "program": "dft", "energy_above_hull_meV_per_atom": 144, "magnetic_order": "antiferromagnetic", "kind_of_order_is_decided_in_this_method": false}, "notes_on_the_results": {"notes": ["Holes, whose edge lies at the zone-boundary point k = (0, 0.5, 0.5): 38.5 mₑ at 18° from [101], 52 at 13° from [10−1] and 63 along b, with a harmonic mean of 49.1. Their density-of-states mass, with all bands and valleys, is 15.0 mₑ. At the edge's own wavevector, the next band of its spin lies 0.63 eV lower. Among the states within 0.1 eV of the edge, that vertical distance falls to about 0.55 eV.", "The remaining notes are on the crystal's structure and ground state.", "Its volume ends 7% smaller and its cell's c ends 6% shorter than in the measured structure from which it began. The calculation leaves out thermal and zero-point expansion.", "The magnetic order is undecided, since the lowest states are too close to rank with confidence.", "The gap depends on the order: in r²SCAN+rVV10 and on the same k-points, another state, with a net moment of 5.0 μB per formula unit, has a gap that is 0.08 eV narrower."], "on_the_method": {"known_error": "We have no test on magnets or on crystals of molecules or on bands as narrow as its electrons' and holes', whose masses depend strongly on the functional, and whose real carriers often hop as small polarons."}}, "run_times": {"this_property": ["r²SCAN+rVV10 single point with band energies, 6 runs (38 atoms, 90 k-points, spin-polarised): from 14 s (bands at 1 k-point) to 2.8 min (bands at 320 k-points) on 16 vCPUs, summing to 6.2 min.", "BoltzTraP2, band interpolation and Boltzmann transport (38 atoms, 8 bands, 587 irreducible k-points): 6 s on 4 vCPUs (AMD EPYC).", "Together these used 1.7 vCPU-hours."]}}